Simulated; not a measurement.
{"material": "NaPb3", "space_group": "Pm-3m (221)", "method": "Plane-wave PAW DFT in our DFT code, on a perfect, fully ordered crystal, which may really be disordered, or stable only at another pressure or temperature. The main method, r²SCAN, relaxed it at 0 K within its space group, and searched its primitive cell for a lower electronic or magnetic state. Its Fermi surface is in r²SCAN, PBEsol, LAK (the meta-GGA of Lebeda, Aschebrock and Kümmel), HSE06 and r²SCAN with spin–orbit coupling, all from that structure and any moments, with no further search. Spin–orbit coupling is left out unless it's named. The interpolated bands were cut into sheets at a row of energies, for a thermal mean at 295 K, and Chambers's formula was summed over the electrons' semiclassical orbits on them, without magnetic breakdown. Except in any section on phonons, the scattering isn't calculated. Every state is assumed to have either the same mean free path λ or the same relaxation time, whose size then cancels from the weak-field Hall coefficient. In r²SCAN, PBEsol, LAK and HSE06 the sheets are the program's coarser ones, since the run with the usual ones failed. The Hall tensors for assumed scattering in r²SCAN, PBEsol, LAK and HSE06, at 295 K, and any bands' parts of them, come instead from further runs, in which our own code summed the weak-field limit of Chambers's formula over the sheets' triangles, with no orbits. Those sheets were cut at the usual accuracy, though in PBEsol, LAK and HSE06 without the program's optional refinement.", "definitions": "The Hall tensor R is that of E = (R B) × J, and is negative for electrons. Its mean is a third of its trace. The Hall density is 1/|eR|, from that mean, and counts the carriers only for a single round pocket. ρλ is the resistivity times an equal path, and its mean is that of the mean conductivity. The Hall mobility is the size of the mean R over the mean resistivity, so in an anisotropic metal it mixes directions. It's left out where the anisotropy is extreme, or puts it above the mobility for every choice of axes. The ballistic conductance is per area of the named plane. x lies along a, y in the plane of a and b, and z at right angles to both.", "tests": "Our tests, as shares of a Hall tensor's largest component (or of 0.5e-10 m³/C, if that is more), for assumed scattering: in the main method, finer meshes and sheets moved about 4,000 metals' tensors at 0 K by a median 0.3%, about one in 100 by over 10%, and the worst by 56%. Our own sum over the triangles stands in for the orbits where the usual sheets failed, where ρλ differs over tenfold between directions, or where the tensors at 0 and 295 K lie very far apart. In PBEsol, VASP with BoltzTraP2 repeated 131 cells of up to 8 atoms within a median 2.5% for equal paths and 5% for equal times, though a tenth were over about 20% off, and the worst 73%. The finer settings moved the mean transverse magnetoresistance at 100 T nm by a median 0.3% of itself and up to 20%, where it's over 0.001%. HSE06's k-mesh is twice as coarse as the others', and neither it nor the phonons' meshes were tested.", "lab_check": "Our Hall coefficients missed their lab check, which was fixed beforehand for equal paths. In 15 nonmagnetic compounds at room temperature, two of them silicides and none an aluminide, the main method's differed from the measured ones by a median 59%, with one sign wrong, and 5 of 14 elements' signs were wrong too. For equal times the compounds' differed by 57%, with no sign wrong. With the phonons' own scattering they differed by 39%, with no sign wrong, in the 14 that gave a value. Most of the measurements are of films or were read off figures, and three doubtful ones were left out. Other studies of three of our worst misses, which we looked for only afterwards, differ from those used by up to tenfold and lie nearer to ours, so these figures may overstate our errors up to twofold.", "series": ["Crystals in Pm-3m with 3 Pb and 1 X in the primitive cell: Hall coefficients"], "with_the_phonons'_scattering": {"method": "The linearised Boltzmann equation was solved at 295 K, at each functional's own 0 K lattice and without spin–orbit coupling, with harmonic phonons and their couplings from density-functional perturbation theory. It leaves out thermal expansion, anharmonicity, defects and all other scattering. The mean free path is ρλ over the resistivity, averaged over three axes.", "by_method": {"r²SCAN": {"Hall_coefficient_1e-10_m3_C": -0.515, "resistivity_uohm_cm": 30.1, "mean_free_path_nm": 3.35, "Hall_mobility_cm2_V_s": 1.7, "cell_lengths_A": [4.895, 4.895, 4.895]}, "PBEsol": {"Hall_coefficient_1e-10_m3_C": -0.594, "resistivity_uohm_cm": 22.8, "mean_free_path_nm": 4.35, "Hall_mobility_cm2_V_s": 2.6, "cell_lengths_A": [4.853, 4.853, 4.853]}, "RPBE": {"Hall_coefficient_1e-10_m3_C": -0.803, "resistivity_uohm_cm": 35.6, "mean_free_path_nm": 3.1, "Hall_mobility_cm2_V_s": 2.3, "cell_lengths_A": [5.022, 5.022, 5.022]}}, "the_resistivity's_lab_check": "This method missed its lab check. At room temperature the main method differed from the measured phonon-limited resistivities of 10 compounds by a factor of 1.6 on average (7 too low). Studies of one compound can differ by 70%. It differed from 16 less certain values, most of which include defects' resistance, by a factor of 1.9 on average (15 too low)."}, "Hall_coefficient_at_295_K_for_assumed_scattering_1e-10_m3_C": {"r²SCAN": {"equal_mean_free_paths": -0.942, "equal_relaxation_times": -1.04}, "PBEsol": {"equal_mean_free_paths": -0.847, "equal_relaxation_times": -1.04}, "LAK": {"equal_mean_free_paths": -1.01, "equal_relaxation_times": -1.1}, "HSE06": {"equal_mean_free_paths": -0.951, "equal_relaxation_times": -1.02}, "r²SCAN with spin–orbit coupling": {"equal_mean_free_paths": -2.99, "equal_relaxation_times": -2.9}}, "its_mean_for_equal_paths": {"sign": "All 5 methods with a value have it negative, though they share that assumption.", "range_across_methods_1e-10_m3_C": 2.14, "as_percent_of_their_mean_size": 160.0}, "from_that_mean": {"r²SCAN": {"sign": "as of electrons", "Hall_density_1e22_per_cm3": 6.63, "Hall_density_per_atom": 1.94, "Hall_mobility_for_each_nm_of_path_cm2_V_s": 0.931}, "PBEsol": {"sign": "as of electrons", "Hall_density_1e22_per_cm3": 7.37, "Hall_density_per_atom": 2.16, "Hall_mobility_for_each_nm_of_path_cm2_V_s": 0.831}, "LAK": {"sign": "as of electrons", "Hall_density_1e22_per_cm3": 6.17, "Hall_density_per_atom": 1.81, "Hall_mobility_for_each_nm_of_path_cm2_V_s": 0.991}, "HSE06": {"sign": "as of electrons", "Hall_density_1e22_per_cm3": 6.56, "Hall_density_per_atom": 1.92, "Hall_mobility_for_each_nm_of_path_cm2_V_s": 0.946}, "r²SCAN with spin–orbit coupling": {"sign": "as of electrons", "Hall_density_1e22_per_cm3": 2.09, "Hall_density_per_atom": 0.612, "Hall_mobility_for_each_nm_of_path_cm2_V_s": 2.19}}, "by_band_in_r²SCAN_for_equal_paths": {"about": "The bands near the Fermi level, upwards in energy, but for those with next to no part. Two that a screw axis sticks together on a face of the zone count as one.", "bands": [{"percent_of_the_conductivity": 6.2, "part_of_the_mean_Hall_coefficient_1e-10_m3_C": 0.737}, {"percent_of_the_conductivity": 93.8, "part_of_the_mean_Hall_coefficient_1e-10_m3_C": -1.68}]}, "magnetoresistance": {"about": "The rise of the resistivity in a field, in % and to no finer than 0.001, for equal paths. It depends only on the field times the path. A mean is over fields and currents along x, y and z. These values have no lab check.", "transverse_mean": {"r²SCAN": {"100 T nm": 2.2, "1000 T nm": 41.0}, "PBEsol": {"100 T nm": 2.3, "1000 T nm": 44.0}, "LAK": {"100 T nm": 2.2, "1000 T nm": 42.0}, "HSE06": {"100 T nm": 2.2, "1000 T nm": 42.0}, "r²SCAN with spin–orbit coupling": {"100 T nm": 1.8, "1000 T nm": 38.0}}, "longitudinal_mean": {"r²SCAN": {"100 T nm": 1.0, "1000 T nm": 19.0}, "PBEsol": {"100 T nm": 1.1, "1000 T nm": 20.0}, "LAK": {"100 T nm": 1.0, "1000 T nm": 19.0}, "HSE06": {"100 T nm": 1.1, "1000 T nm": 19.0}, "r²SCAN with spin–orbit coupling": {"100 T nm": 0.74, "1000 T nm": 19.0}}}, "Fermi_surface": {"r²SCAN": {"rho_lambda_1e-16_ohm_m2": 10.1, "mean_speed_1e5_m_s": 10.9, "ballistic_conductance_1e15_S_m2": {"(001)": 0.688, "(110)": 0.744, "(111)": 0.759}}, "PBEsol": {"rho_lambda_1e-16_ohm_m2": 10.2, "mean_speed_1e5_m_s": 10.0, "ballistic_conductance_1e15_S_m2": {"(001)": 0.684, "(110)": 0.739, "(111)": 0.751}}, "LAK": {"rho_lambda_1e-16_ohm_m2": 10.2, "mean_speed_1e5_m_s": 10.8, "ballistic_conductance_1e15_S_m2": {"(001)": 0.682, "(110)": 0.737, "(111)": 0.751}}, "HSE06": {"rho_lambda_1e-16_ohm_m2": 10.1, "mean_speed_1e5_m_s": 11.6, "ballistic_conductance_1e15_S_m2": {"(001)": 0.693, "(110)": 0.749, "(111)": 0.761}}, "r²SCAN with spin–orbit coupling": {"rho_lambda_1e-16_ohm_m2": 13.6, "mean_speed_1e5_m_s": 8.38, "ballistic_conductance_1e15_S_m2": {"(001)": 0.531, "(110)": 0.556, "(111)": 0.544}}}, "at_0_K": {"Hall_coefficient_1e-10_m3_C": {"r²SCAN": {"equal_mean_free_paths": -1.42, "equal_relaxation_times": -1.06}}, "largest_change_of_a_component_with_finer_meshes_and_sheets_in_r²SCAN": {"equal_mean_free_paths": {"1e-10_m3_C": 0.004, "percent_of_the_largest_component": 0.3}, "equal_relaxation_times": {"1e-10_m3_C": 0.001, "percent_of_the_largest_component": 0.1}}}, "copper_calculated_likewise": {"Hall_coefficient_at_295_K_1e-10_m3_C": {"with_the_phonons'_scattering": {"r²SCAN": -0.399, "PBEsol": -0.389, "RPBE": -0.477}, "equal_mean_free_paths": {"r²SCAN": -0.357, "PBEsol": -0.358, "LAK": -0.35, "HSE06": -0.375}, "equal_relaxation_times": {"r²SCAN": -0.452, "PBEsol": -0.453, "LAK": -0.444, "HSE06": -0.472}}, "transverse_magnetoresistance_at_100_T_nm_percent": {"r²SCAN": 0.027, "PBEsol": 0.027, "LAK": 0.027, "HSE06": 0.028}}, "structure_in_r²SCAN": {"conventional_cell": {"lengths_A": [4.895, 4.895, 4.895], "angles_deg": [90.0, 90.0, 90.0]}, "primitive_vectors_A": [[4.895, 0.0, 0.0], [0.0, 4.895, 0.0], [0.0, 0.0, 4.895]], "fractional_sites": [["Na", 0.0, 0.0, 0.0], ["Pb", 0.0, 0.5, 0.5], ["Pb", 0.5, 0.0, 0.5], ["Pb", 0.5, 0.5, 0.0]]}, "run_times": ["r²SCAN relaxation of the crystal, with a search for lower electronic states, in our DFT code (4 atoms): 20 s on 32 vCPUs (AMD EPYC).", "r²SCAN Fermi sheets at 295 K, with their orbits in a magnetic field, in our DFT code, in which at least one calculation stopped for want of memory: 14 s on 16 vCPUs (AMD EPYC).", "r²SCAN Fermi sheets at 295 K, with their orbits in a magnetic field, in our DFT code (4 atoms): 54 s on 16 vCPUs (Intel Xeon).", "r²SCAN Fermi sheets at 0 K, with their orbits in a magnetic field, in our DFT code, 2 runs (4 atoms): 19 to 87 s each on 16 vCPUs (AMD EPYC 9755, Intel Xeon).", "PBEsol Fermi sheets at 295 K, with their orbits in a magnetic field, in our DFT code, in which at least one calculation stopped for want of memory: 25 s on 16 vCPUs (Intel Xeon).", "PBEsol Fermi sheets at 295 K, with their orbits in a magnetic field, in our DFT code (4 atoms): 36 s on 16 vCPUs (AMD EPYC 9755).", "LAK Fermi sheets at 295 K, with their orbits in a magnetic field, in our DFT code, in which at least one calculation stopped for want of memory: 17 s on 16 vCPUs (Intel Xeon).", "LAK Fermi sheets at 295 K, with their orbits in a magnetic field, in our DFT code (4 atoms): 94 s on 16 vCPUs (Intel Xeon).", "HSE06 Fermi sheets at 295 K, with their orbits in a magnetic field, in our DFT code, in which at least one calculation stopped for want of memory: 20 s on 16 vCPUs (AMD EPYC).", "HSE06 Fermi sheets at 295 K, with their orbits in a magnetic field, in our DFT code (4 atoms): 50 s on 16 vCPUs (Intel Xeon).", "r²SCAN with spin–orbit coupling Fermi sheets at 295 K, with their orbits in a magnetic field, in our DFT code (4 atoms): 172 s on 16 vCPUs (Intel Xeon).", "r²SCAN phonons and their Hall coefficient, in our DFT code (4 atoms): 254 s on 32 vCPUs (AMD EPYC).", "PBEsol relaxation of the crystal, with a search for lower electronic states, in our DFT code (4 atoms): 15 s on 32 vCPUs (Intel Xeon).", "PBEsol phonons and their Hall coefficient, in our DFT code (4 atoms): 267 s on 32 vCPUs (Intel Xeon).", "RPBE relaxation of the crystal, with a search for lower electronic states, in our DFT code (4 atoms): 11 s on 32 vCPUs (AMD EPYC).", "RPBE phonons and their Hall coefficient, in our DFT code (4 atoms): 291 s on 32 vCPUs (Intel Xeon).", "r²SCAN Fermi sheets at 295 K, for the sum over their triangles, in our DFT code (4 atoms): 230 s on 16 vCPUs (Intel Xeon).", "PBEsol Fermi sheets at 295 K, for the sum over their triangles, in our DFT code (4 atoms): 21 s on 16 vCPUs (Intel Xeon).", "LAK Fermi sheets at 295 K, for the sum over their triangles, in our DFT code (4 atoms): 37 s on 16 vCPUs (AMD EPYC).", "HSE06 Fermi sheets at 295 K, for the sum over their triangles, in our DFT code (4 atoms): 31 s on 16 vCPUs (AMD EPYC)."]}